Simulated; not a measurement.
{"formula": "CsCuMnBr6", "space_group": "P1", "property": "Bader charges", "method": {"name": "r²SCAN+U+rVV10 (U = 3 eV on Cu and 1.7 eV on Mn), with Bader's analysis of the density", "program": "our DFT code", "known_error": "In our tests on over 100 crystals, our DFT code's and VASP's mean charges of an element differed by 0.01 e in the median, and by about 0.3 e at most, in perchlorates, where our DFT code's match a calculation with all the electrons."}, "notes": ["Sites are numbered by element in the order of the structure's list, and are given only where an element's atoms differ by 0.05 e or more.", "A Bader charge is not an oxidation state: in a salt it's usually smaller, and in an alloy it also counts how the atoms share the space.", "Our own script averages the atoms' charges, and gives any maximum of the density on a bond between two like atoms of a non-metal or metalloid to those atoms.", "The remaining notes are on the crystal's structure and ground state.", "In our tests on five chlorides and bromides, the gap in r²SCAN with a U was up to 1.5 eV too narrow.", "r²SCAN+U+rVV10 can choose the wrong magnetic order, or give one to a crystal that really has none.", "Where Cu is beyond divalent, the gap and the moments can be false: r²SCAN with a U gave both to LaCuO₃, whose films are paramagnetic metals (Wang et al., arXiv:2504.07369, 2025)."], "caution": "The crystal's structure or ground state is in some doubt; see the notes after the results.", "structure": {"cell": {"a": 6.415, "b": 6.699, "c": 6.641, "alpha": 94.02, "beta": 102.01, "gamma": 103.96}, "sites": [["Cs", "1a", 0, 0, 0], ["Cu", "1a", 0.8713, 0.4346, 0.2764], ["Mn", "1a", 0.4636, 0.5355, 0.5451], ["Br", "1a", 0.2106, 0.5817, 0.1775], ["Br", "1a", 0.5462, 0.2231, 0.3728], ["Br", "1a", 0.4154, 0.8343, 0.7412], ["Br", "1a", 0.6645, 0.4056, -0.0836], ["Br", "1a", 0.8011, 0.7561, 0.4684], ["Br", "1a", 1.1028, 0.3112, 0.5755]], "relaxed_in": "r²SCAN+U+rVV10 (U = 3 eV on Cu and 1.7 eV on Mn)", "starting_structure": "a calculated one from the Alexandria database"}, "values": {"mean_charges_e": {"Cs": 0.86, "Cu": 0.77, "Mn": 1.42, "Br": -0.51}, "charges_of_unlike_sites_e": {"Br1": -0.53, "Br2": -0.45, "Br3": -0.51, "Br4": -0.56, "Br5": -0.53, "Br6": -0.47}, "mean_basin_volumes_Å3": {"Cs": 37.5, "Cu": 12.7, "Mn": 10.9, "Br": 34.6}}, "ground_state": {"method": "r²SCAN+U+rVV10", "program": "our DFT code", "energy_above_hull_meV_per_atom": 77, "magnetic_order": "ferrimagnetic", "kind_of_order_is_decided_in_this_method": false}, "notes_on_the_results": {"notes": ["The remaining notes are on the crystal's structure and ground state.", "The crystal's relaxation moved far from the starting structure.", "The magnetic order is undecided, since the lowest states are too close to rank with confidence.", "The gap depends on the order: in r²SCAN+U+rVV10 and on the same k-points, another state, with opposed spins and no net moment, has a gap that is 0.13 eV wider."]}, "run_times": {"this_property": ["Our DFT code, r²SCAN+U+rVV10 single point with Bader charges (9 atoms, 144 k-points, spin-polarised): 76 s on 16 vCPUs (Intel Xeon)."]}}